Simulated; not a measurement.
{"formula": "HfZnGa", "space_group": "P-6m2", "property": "orbital make-up of the electronic states", "method": {"name": "r²SCAN, with Löwdin's projections of the states", "program": "our DFT code", "known_error": "In our tests on 61 crystals, our DFT code and VASP agreed within 0.05 eV on a centre and 1 point on a share nine times in ten, but another choice of orbitals often changes a share by 10 to 60% of itself, and typically moves a centre by 0.1 eV, or by 0.3 for an early metal's d and 0.7 for a metal's p."}, "notes": ["Our DFT code projects the states on free atoms' orbitals, made orthogonal by Löwdin's method, and our own script averages over energy, so counts and shares are approximate.", "A shell's centre is the mean energy of the middle 80% of its filled states, over all its element's atoms, and its marks are the means around their 10% and 90% points. Its count includes its share of the bonds, so a formally empty shell has one too.", "In our tests against measurement (in arXiv:1505.05245 and arXiv:2007.11150), r²SCAN put the d states of Zn and Cd 1.6 to 3.2 eV too high.", "Energies are from the Fermi level, and states are counted down to −17 eV. A shell may have gaps between its marks, so its centre is a mean and needn't be a level. Weight in a distant band can pull a mark far out, and the centre too.", "Densities of states are of both spins, and are converged to about 5%, except beside narrow peaks and in dips. Those at the Fermi level are averaged over about 0.1 eV, so beside a steep edge they take in its tail.", "The rest of the states lies in shells that aren't named, such as most elements' outer s, or in no orbital, as between the atoms. Most metals' empty p shells aren't projected on, so their neighbours' counts and shares take in part of that weight.", "These states are calculated without spin–orbit coupling, which would split Hf 5d."], "structure": {"cell": {"a": 4.253, "c": 3.173}, "sites": [["Hf", "1a", 0, 0, 0], ["Zn", "1d", "1/3", "2/3", 0.5], ["Ga", "1f", "2/3", "1/3", 0.5]], "relaxed_in": "r²SCAN", "starting_structure": "a calculated one from the Alexandria database"}, "values": {"filled_shells": {"Hf 5d": {"electrons_per_atom": 3.4, "centre_eV": -2.43, "lower_mark_eV": -6.9, "upper_mark_eV": -0.5}, "Zn 3d": {"electrons_per_atom": 9.9, "centre_eV": -7.86, "lower_mark_eV": -8.2, "upper_mark_eV": -7.5}, "Ga 4s": {"electrons_per_atom": 1.2, "centre_eV": -7.55, "lower_mark_eV": -9.8, "upper_mark_eV": -3.7}, "Ga 4p": {"electrons_per_atom": 2.8, "centre_eV": -3.52, "lower_mark_eV": -7.6, "upper_mark_eV": -1.3}}, "states_at_the_fermi_level_per_eV_per_atom": 0.33, "mean_states_per_eV_per_atom_in_ranges_from_the_fermi_level": {"−1.5 to 0 eV": 0.46, "−0.3 to 0 eV": 0.32, "0 to 0.3 eV": 0.29, "0 to 1.5 eV": 0.33}, "shares_at_the_fermi_level_percent": {"Hf 5d": 74, "Ga 4p": 12, "Zn 3d": 2, "Ga 4s": 1, "the rest": 10}, "states_at_the_fermi_level_per_eV_per_atom_of_its_element": {"Hf 5d": 0.73, "Zn 3d": 0.018, "Ga 4s": 0.011, "Ga 4p": 0.12}}, "ground_state": {"method": "r²SCAN", "program": "our DFT code", "energy_above_hull_meV_per_atom": 22, "magnetic_order": "none"}, "notes_on_the_results": {"notes": ["Within 1.5 eV of the Fermi level the density of states, per eV and atom and averaged over about 0.1 eV, is highest (0.70) at −1.20 eV. Within 1.5 eV of the Fermi level it is lowest (0.21) at +0.45 eV."]}, "run_times": {"this_property": ["Our DFT code, r²SCAN single point with density of states (3 atoms, 1,100 k-points, 6,804-point k-mesh for the density of states): 16 s on 4 vCPUs (AMD EPYC)."]}}